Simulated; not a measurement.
{"material": "amorphous SiO₂/largely crystalline HfO₂ with an oxide layer of 50% B and 50% Mo", "family": "dipole layers between amorphous silica and largely crystalline hafnia", "design": {"dopant": "Mo", "codopant": "B", "share": 50}, "added_cations_1e14_per_cm2": {"B": 3.63, "Mo": 3.63}, "method": "Learned potentials made this structure. NEP89 quenched the two films, and PET-MAD relaxed them, and then, with every mass set to 25 u, melted the middle of the stack at 5000 K, held it at 3200 K for 4.5 ps, cooled it to 1400 K in 9 ps and then to 100 K, and relaxed it. r²SCAN at 500 eV (PAW, Γ point, dipole correction) then relaxed it for up to 12 steps, towards 0.12 eV/Å. Atoms tagged 0 stayed where the potentials put them, and those tagged 2 moved as one body. The undoped stacks' and crystalline oxides' values were calculated beforehand in the DFT code, with the same PAW files. A threshold shift is the vacuum step of a blank, which is the same stack with a layer of HfO₂, less this stack's.", "check_against_measurements": "This method missed its check: for six elements, differences between mean shifts were 0.32 V off, where 0.25 was allowed and predicting no change gives 0.44. That supports a large change's direction, and not its size. The other quantities are unchecked. No measured shift was compared for B. No measured shift was compared for Mo.", "limits": "There is no silicon channel, gate metal or fixed charge, and the layer was put at the interface by hand. The potentials have no explicit long-range electrostatics. PET-MAD's energies favour large dipoles more than r²SCAN's do, so it probably exaggerates differences between layers. The slab's free faces can set its gap. The melt's height is fixed by an assumed volume for each oxide, which the added thickness mostly repeats.", "note": "This is one small glass. Its step scatters from glass to glass by 0.6 to 1.2 V, depending on the layer, so only the mean of many is a prediction. A state's shares are as the DFT code divides it among the atoms, and another division would give other shares.", "zero_of_the_shifts": "The blank only adds HfO₂ to HfO₂, which should shift nothing, yet its vacuum step lies 0.26 ± 0.05 V from that of the stack with no layer, for an unknown cause. So the zero of these shifts is unsure by about that much, and those from the blank were mostly more negative than the measured ones. This layer's mean shift is negative from the blank and positive from the stack with no layer, so the calculation doesn't show which way it moves a threshold.", "threshold_shift_of_all_cells_V": {"mean": -0.224, "standard_error": 0.072, "cells": 122, "mean_from_the_stack_with_no_layer": 0.048}, "r2SCAN": {"vacuum_step_hafnia_less_silica_eV": -1.95, "slab_gap_eV": 2.356, "highest_filled_state_shares": {"O": 0.94, "Si": 0.0, "Hf": 0.05, "B": 0.0, "Mo": 0.01}, "lowest_empty_state_shares": {"O": 0.37, "Si": 0.0, "Hf": 0.05, "B": 0.02, "Mo": 0.57}, "threshold_shift_V": 0.044, "largest_force_left_eV_per_angstrom": 0.117, "dopants": {"B": {"effective_coordination_number": 2.95, "oxygen_bond_angstrom": 1.369, "share_of_its_oxygens_on_Si": 0.09, "share_of_its_oxygens_on_Hf": 0.36}, "Mo": {"effective_coordination_number": 4.47, "oxygen_bond_angstrom": 1.812, "share_of_its_oxygens_on_Si": 0.05, "share_of_its_oxygens_on_Hf": 0.53}}, "Si_O_Si_bridges": 46, "oxygens_on_one_Si": 4, "O_O_bonds": 0}, "structure_from_the_learned_potentials": {"cell_angstrom": [10.5, 10.5, 30.0], "elements": "O O O O O Si O Si O O O O Si O Si O Si O Si O O O O Si O Si Si Si O Si O O O Si O Si Si O Si Si O O Si O O Si O Si O O O O O O O Si Si O O O O Si O O O O O O Si O O Si O Hf O O O O Hf Hf O O Hf O O Hf O O Hf O Hf O O O O O Hf O Hf O O O O O O O Hf O O O Hf Hf Hf O O Hf O Hf Hf O O O Hf Hf Hf O O O O O O Hf Hf Hf O O Hf O O O O O O Hf O B O B O Mo O O B Mo O O B O O O O O O Mo Mo O O O O O", "tags": "00010111010101100110000000010110111000000010110111001100010111111011110112222121121122112121222212112222122121122112121222111122211211121111121211111111111111111111111111", "positions_angstrom": [[1.98, 3.914, 8.118], [7.871, 2.614, 8.236], [5.545, 5.747, 6.74], [4.681, 7.865, 10.326], [4.013, 0.08, 6.16], [2.074, 2.39, 11.394], [2.942, 3.308, 10.365], [0.669, 4.919, 11.854], [9.98, 6.447, 5.358], [8.196, 2.959, 12.765], [4.756, 4.007, 8.508], [7.415, 0.414, 12.422], [0.583, 4.335, 8.848], [6.886, 9.257, 10.383], [3.948, 8.766, 11.484], [0.914, 9.46, 9.098], [7.845, 2.907, 6.621], [0.941, 3.326, 12.062], [2.028, 0.016, 9.692], [8.814, 4.104, 6.1], [8.344, 1.584, 5.786], [6.611, 7.559, 8.417], [1.002, 4.284, 5.704], [5.262, 9.753, 6.776], [1.362, 9.98, 6.584], [8.335, 0.04, 6.308], [10.143, 5.045, 6.199], [8.608, 1.478, 12.237], [5.351, 8.254, 6.153], [5.343, 5.065, 12.458], [9.921, 1.053, 13.123], [2.798, 0.661, 8.412], [9.636, 5.202, 12.343], [6.782, 9.492, 11.995], [3.1, 1.846, 12.512], [9.176, 7.733, 5.997], [5.084, 4.227, 6.938], [10.095, 8.07, 7.294], [2.203, 3.553, 6.53], [0.196, 9.522, 7.649], [6.27, 3.27, 6.37], [4.989, 9.603, 8.363], [4.697, 2.197, 12.613], [9.394, 0.018, 7.563], [8.831, 1.542, 10.626], [4.511, 3.626, 10.095], [2.123, 1.965, 6.225], [2.89, 6.722, 13.382], [7.613, 8.425, 12.926], [4.942, 4.973, 10.885], [6.756, 10.362, 6.647], [8.835, 9.25, 5.379], [2.892, 8.056, 12.453], [5.24, 1.21, 13.741], [10.26, 2.956, 9.021], [2.582, 0.539, 6.812], [6.294, 7.138, 6.87], [3.106, 9.856, 10.665], [7.734, 7.048, 6.189], [4.421, 6.171, 13.184], [8.223, 4.078, 10.414], [8.243, 4.416, 12.026], [6.962, 5.294, 12.497], [1.737, 5.762, 12.729], [1.358, 1.187, 10.584], [10.331, 5.324, 7.801], [5.217, 2.383, 10.998], [0.77, 5.162, 10.238], [8.754, 2.774, 9.58], [4.946, 3.691, 13.214], [3.7, 4.014, 6.122], [5.794, 8.577, 9.375], [7.037, 7.591, 18.986], [1.76, 7.33, 23.114], [5.257, 0.647, 24.642], [0.009, 0.961, 22.815], [5.256, 3.454, 24.579], [5.862, 5.227, 15.595], [8.76, 2.08, 23.109], [5.129, 0.425, 15.607], [1.17, 8.643, 17.18], [1.757, 0.648, 24.637], [8.696, 1.004, 19.182], [9.824, 10.004, 18.093], [5.261, 8.708, 24.588], [5.26, 7.332, 23.118], [1.753, 7.938, 20.978], [6.948, 2.311, 19.128], [3.51, 9.996, 24.213], [8.813, 10.084, 20.722], [0.011, 9.998, 24.211], [5.187, 2.407, 20.982], [3.509, 0.962, 22.821], [8.76, 5.895, 24.639], [5.255, 5.894, 24.641], [7.013, 8.74, 22.636], [3.019, 8.094, 16.593], [0.009, 6.214, 22.819], [7.044, 8.979, 20.495], [0.931, 0.013, 20.118], [1.758, 5.894, 24.635], [3.509, 6.215, 22.819], [1.756, 3.455, 24.574], [7.009, 6.215, 22.826], [3.254, 0.023, 19.503], [3.503, 3.484, 22.624], [0.007, 4.744, 24.204], [5.147, 4.95, 20.559], [0.009, 8.735, 22.633], [6.288, 7.471, 14.937], [0.036, 3.732, 20.489], [3.505, 4.744, 24.205], [5.258, 2.08, 23.112], [8.758, 7.522, 20.969], [0.619, 0.639, 15.19], [7.01, 9.998, 24.217], [5.248, 7.519, 20.891], [1.758, 2.079, 23.106], [3.585, 8.75, 20.494], [1.762, 8.706, 24.583], [8.758, 3.456, 24.578], [0.004, 3.486, 22.621], [8.658, 6.294, 19.267], [5.329, 0.994, 19.339], [10.424, 8.822, 20.559], [8.809, 2.319, 20.883], [7.007, 3.489, 22.626], [7.009, 0.965, 22.828], [8.761, 8.707, 24.591], [5.185, 9.411, 12.331], [8.683, 2.179, 17.262], [7.007, 4.745, 24.21], [6.955, 3.75, 20.478], [3.464, 3.805, 20.537], [3.325, 2.436, 19.001], [8.764, 0.648, 24.639], [5.324, 6.402, 19.037], [7.051, 10.359, 19.0], [5.297, 10.018, 20.761], [7.047, 5.116, 18.867], [1.74, 4.79, 20.419], [3.518, 8.738, 22.632], [0.179, 2.303, 18.972], [8.76, 7.334, 23.119], [0.714, 2.787, 16.2], [0.021, 8.851, 17.872], [4.919, 0.51, 17.537], [0.998, 1.418, 16.214], [8.814, 4.892, 20.728], [1.868, 1.262, 19.185], [3.022, 4.438, 15.696], [4.913, 6.979, 16.826], [10.101, 0.356, 14.286], [7.829, 8.618, 14.828], [9.937, 4.746, 18.449], [3.672, 7.73, 18.763], [5.708, 6.601, 15.769], [2.632, 7.065, 14.938], [1.785, 2.289, 20.952], [9.014, 4.514, 15.835], [8.706, 7.592, 15.851], [6.892, 9.935, 15.655], [1.692, 0.967, 17.332], [9.734, 3.559, 17.008], [4.523, 4.205, 16.414], [3.71, 9.583, 15.614], [4.973, 2.547, 16.134], [9.3, 9.803, 14.567], [10.123, 7.764, 18.766], [4.328, 4.68, 18.173]]}, "structure_after_r2SCAN": {"cell_angstrom": [10.5, 10.5, 30.0], "elements": "O O O O O Si O Si O O O O Si O Si O Si O Si O O O O Si O Si Si Si O Si O O O Si O Si Si O Si Si O O Si O O Si O Si O O O O O O O Si Si O O O O Si O O O O O O Si O O Si O Hf O O O O Hf Hf O O Hf O O Hf O O Hf O Hf O O O O O Hf O Hf O O O O O O O Hf O O O Hf Hf Hf O O Hf O Hf Hf O O O Hf Hf Hf O O O O O O Hf Hf Hf O O Hf O O O O O O Hf O B O B O Mo O O B Mo O O B O O O O O O Mo Mo O O O O O", "tags": "00010111010101100110000000010110111000000010110111001100010111111011110112222121121122112121222212112222122121122112121222111122211211121111121211111111111111111111111111", "positions_angstrom": [[1.98, 3.914, 8.118], [7.871, 2.614, 8.236], [5.545, 5.747, 6.74], [4.655, 7.844, 10.287], [4.013, 0.08, 6.16], [2.01, 2.383, 11.366], [2.876, 3.326, 10.36], [0.594, 4.877, 11.823], [9.98, 6.447, 5.358], [8.103, 2.922, 12.704], [4.756, 4.007, 8.508], [7.356, 0.369, 12.375], [0.583, 4.335, 8.848], [6.868, 9.247, 10.347], [3.928, 8.74, 11.447], [0.914, 9.46, 9.098], [7.845, 2.907, 6.621], [0.839, 3.282, 12.018], [2.03, 0.009, 9.684], [8.814, 4.104, 6.1], [8.344, 1.584, 5.786], [6.611, 7.559, 8.417], [1.002, 4.284, 5.704], [5.262, 9.753, 6.776], [1.362, 9.98, 6.584], [8.335, 0.04, 6.308], [10.143, 5.045, 6.199], [8.519, 1.449, 12.153], [5.351, 8.254, 6.153], [5.29, 5.079, 12.408], [9.849, 0.992, 12.97], [2.798, 0.661, 8.412], [9.579, 5.174, 12.344], [6.769, 9.433, 11.953], [3.042, 1.867, 12.49], [9.176, 7.733, 5.997], [5.084, 4.227, 6.938], [10.095, 8.07, 7.294], [2.203, 3.553, 6.53], [0.196, 9.522, 7.649], [6.27, 3.27, 6.37], [4.989, 9.603, 8.363], [4.636, 2.225, 12.519], [9.394, 0.018, 7.563], [8.756, 1.52, 10.558], [4.442, 3.648, 10.063], [2.123, 1.965, 6.225], [2.817, 6.683, 13.274], [7.652, 8.361, 12.818], [4.859, 5.001, 10.85], [6.756, 10.362, 6.647], [8.835, 9.25, 5.379], [2.823, 8.007, 12.342], [5.246, 1.226, 13.586], [10.26, 2.956, 9.021], [2.582, 0.539, 6.812], [6.294, 7.138, 6.87], [3.131, 9.883, 10.66], [7.734, 7.048, 6.189], [4.375, 6.18, 13.157], [8.214, 4.083, 10.389], [8.19, 4.396, 11.998], [6.907, 5.282, 12.443], [1.708, 5.684, 12.651], [1.327, 1.162, 10.567], [10.331, 5.324, 7.801], [5.161, 2.402, 10.93], [0.723, 5.167, 10.228], [8.749, 2.783, 9.56], [4.88, 3.703, 13.149], [3.7, 4.014, 6.122], [5.776, 8.566, 9.354], [6.924, 7.711, 18.49], [1.658, 7.476, 22.613], [5.156, 0.793, 24.14], [-0.092, 1.107, 22.314], [5.155, 3.6, 24.078], [5.877, 5.103, 15.39], [8.659, 2.226, 22.608], [5.098, 0.321, 15.351], [1.14, 8.799, 16.787], [1.656, 0.794, 24.136], [8.601, 1.118, 18.706], [9.714, 10.097, 17.62], [5.16, 8.854, 24.086], [5.159, 7.477, 22.617], [1.646, 8.088, 20.486], [6.822, 2.419, 18.633], [3.409, 10.142, 23.712], [8.699, 10.212, 20.255], [-0.09, 10.144, 23.71], [5.088, 2.541, 20.493], [3.408, 1.108, 22.32], [8.659, 6.041, 24.138], [5.154, 6.04, 24.14], [6.912, 8.885, 22.135], [2.98, 8.19, 16.27], [-0.092, 6.36, 22.318], [6.952, 9.104, 19.995], [0.717, 0.186, 19.628], [1.657, 6.04, 24.134], [3.408, 6.36, 22.318], [1.654, 3.601, 24.073], [6.908, 6.361, 22.325], [3.083, 0.17, 19.244], [3.402, 3.63, 22.123], [-0.094, 4.89, 23.702], [5.102, 5.093, 20.168], [-0.092, 8.881, 22.132], [6.374, 7.34, 14.732], [-0.06, 3.907, 19.971], [3.404, 4.89, 23.704], [5.157, 2.226, 22.611], [8.653, 7.645, 20.452], [0.675, 0.557, 14.891], [6.909, 10.143, 23.716], [5.17, 7.662, 20.425], [1.657, 2.225, 22.604], [3.489, 8.873, 20.035], [1.661, 8.852, 24.082], [8.657, 3.602, 24.077], [-0.097, 3.631, 22.12], [8.555, 6.43, 18.692], [5.198, 1.084, 18.868], [10.308, 8.939, 20.063], [8.71, 2.467, 20.376], [6.906, 3.634, 22.125], [6.908, 1.111, 22.326], [8.66, 8.853, 24.09], [5.182, 9.312, 12.327], [8.589, 2.249, 16.782], [6.906, 4.891, 23.709], [6.872, 3.867, 19.977], [3.418, 3.945, 19.991], [3.303, 2.478, 18.539], [8.663, 0.794, 24.137], [5.24, 6.507, 18.623], [6.965, 10.482, 18.507], [5.224, 10.153, 20.293], [6.924, 5.225, 18.363], [1.658, 4.908, 19.888], [3.417, 8.884, 22.13], [0.097, 2.467, 18.471], [8.659, 7.48, 22.618], [0.64, 2.8, 15.717], [-0.049, 8.969, 17.408], [4.643, 0.182, 17.245], [0.992, 1.461, 15.825], [8.728, 5.048, 20.184], [1.755, 1.414, 18.794], [3.043, 4.306, 15.354], [4.804, 6.886, 16.452], [10.107, 0.248, 14.073], [7.87, 8.535, 14.719], [9.817, 4.853, 17.891], [3.581, 7.819, 18.336], [5.698, 6.484, 15.486], [2.462, 6.997, 14.81], [1.682, 2.447, 20.462], [8.957, 4.508, 15.271], [8.67, 7.532, 15.852], [6.876, 9.851, 15.444], [1.695, 1.083, 16.952], [9.658, 3.608, 16.493], [4.485, 4.137, 16.187], [3.724, 9.493, 15.065], [4.955, 2.454, 16.072], [9.356, 9.672, 14.421], [10.055, 7.865, 18.286], [4.142, 4.735, 17.91]]}, "run_times": ["melt and quench of 2 cells with the learned potential PET-MAD, 64 runs (170 atoms): 2,168 to 5,358 s each on 4 vCPUs (AMD EPYC, Intel Xeon).", "r²SCAN relaxation, 128 runs (170 atoms): 112 to 1,341 s each on 16 vCPUs (AMD EPYC, Intel Xeon).", "HSE06 single point, 4 runs (170 atoms): 652 to 922 s each on 16 vCPUs (AMD EPYC, Intel Xeon)."]}